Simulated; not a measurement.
{"formula": "La2AgAuGe2", "space_group": "P3m1", "property": "electron–phonon coupling and superconductivity", "method": {"name": "An attempt at harmonic phonons and their coupling to the electrons by linear response in r²SCAN, without spin–orbit coupling, and then at the isotropic Eliashberg equations, with an assumed μ* of 0.13, the conventional value (arXiv:cond-mat/9604124), which we take at the phonons' root mean square energy", "program": "dft"}, "notes": ["The DFT code relaxed the crystal again in r²SCAN, where its volume is the same. Linear response gave its harmonic phonons and their coupling to the electrons, on a mesh that stands for a supercell 11 Å wide. The electrons' smearing of 0.4 eV, with which the phonons were calculated, can hide a weak charge-density wave. For the sums over the Fermi surface, the phonons and their coupling were interpolated onto a much denser mesh.", "Spin–orbit coupling is left out, which may matter with Au."], "caution": "Some of these results are doubtful; see the notes after them.", "values": {"electron_phonon_coupling_lambda": null, "superconducting_temperature_K": null}, "structure": {"cell": {"a": 4.524, "c": 8.123}, "sites": [["La", "1a", 0, 0, 0], ["La", "1a", 0, 0, 0.4976], ["Ag", "1b", "1/3", "2/3", 0.7378], ["Au", "1c", "2/3", "1/3", 0.238], ["Ge", "1b", "1/3", "2/3", 0.2759], ["Ge", "1c", "2/3", "1/3", 0.7729]], "relaxed_in": "r²SCAN", "starting_structure": "a calculated one from the Open Quantum Materials Database"}, "ground_state": {"method": "r²SCAN", "program": "dft", "energy_above_hull_meV_per_atom": 2, "magnetic_order": "none"}, "notes_on_the_results": {"notes": ["No value is given. It is a semimetal or a poor metal, with a plasma energy of 0.9 eV in r²SCAN, whose few carriers depend too much on the functional and the mesh.", "The run's numbers follow all the same. They may be far off.", "Coupling: λ = 0.28, with 0.16 states per eV per atom at r²SCAN's Fermi level. The phonons that couple have a logarithmic mean of 8.9 meV and a root mean square of 10.8 meV, so λ⟨ω²⟩ = 33 meV². That product goes inversely as the mass of the atoms that move, so it weighs light atoms most, and compares the strength of scattering only between crystals of like masses. The highest phonon is 25.8 meV.", "Phonons under 8.7 meV give half of λ. By wavevector, the 9% of the zone that couples most strongly gives half. The three lowest of the 18 branches give 27%. By the atoms that move, La gives 0.09, Ag gives 0.05, Au gives 0.07 and Ge gives 0.08.", "Transition: the isotropic Eliashberg equations give none down to 0.1 K with an assumed repulsion of μ* = 0.13, or even 0.10.", "The coupling makes the electrons 1 + λ = 1.28 times as heavy, and with that their heat capacity over the temperature is γ = 2.86 mJ/(mol K²) per formula unit. The bands alone give a plasma energy of E = 0.9 eV and a Fermi speed of v = 0.23 × 10⁶ m/s, in the mean over directions. With no isotropic transition, no gap, penetration depth or coherence length is given.", "With an eighth of the points on the mesh for the Fermi surface, λ comes out 3% lower. The density of states on the mesh for the Fermi surface is 18% above the converged one, so λ is probably about as much too high. The figure that is given for the states at the Fermi level is the converged one, and not the mesh's. The phonons' own mesh wasn't refined. The phonons were calculated directly at none of the wavevectors that would double the primitive cell, so an instability there could be missed."], "on_the_method": {"known_error": "In our tests on 39 superconductors it gave 0.3 to 5.5 times the measured transition temperature, and typically 1.3 times, on 20 its λ was typically 1.5 times the value inferred from experiment, and a few metals that hardly superconduct, or don't, got transitions of up to 12 K. Those runs had passed the checks that this one failed."}}, "run_times": {"this_property": ["r²SCAN single point, 2 runs (6 atoms): 9 s (75 k-points) and 39 s (726 k-points) on 4 vCPUs (Intel Xeon).", "r²SCAN relaxation (6 atoms, 320 k-points, 3 steps): 29 s on 4 vCPUs (Intel Xeon).", "r²SCAN DFPT electron–phonon coupling with its ground state, Boltzmann resistivity and Eliashberg equations (6 atoms, 243 k-points, 9-point q-mesh, 4,608-point fine k- and q-mesh): 46 min on 60 vCPUs (Intel Xeon).", "Together these used 46 vCPU-hours."]}}